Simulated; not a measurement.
{"film": "amorphous In–Ga–Zn oxide (In:Ga:Zn = 1:1:2)", "defect": "one added H", "method": "Plane-wave PAW DFT in VASP 6.6.1, with the potentials In_d, Ga_d_GW, Zn, O and H, at 450 eV, in a periodic amorphous cell of about 72 metal atoms, made self-consistent at the one k-point (¼, ¼, ¼). Each run begins with a rough one in PBEsol, which in a charged cell gives a BRMIX warning, as it starts from neutral atoms. Every run is a single point at a structure that r²SCAN relaxed in our DFT code, in a cell that a learned potential had quenched. A defect's structure is a minimum from a search about one site. It needn't be the lowest there, nor its charge the stable one. The cell has one defect for about 100 O, and a uniform background cancels any charge. Its O are matched to the perfect film's by the least movement, which also names any vacant site, and a distance from the defect is from the nearest of that site and its H. r²SCAN and LAK are meta-GGAs, and HSE06 is a screened hybrid. A quadrupole coupling, as NMR sees it, is C_Q = eQV_zz/h, where V_zz is the largest principal value in size of the electric field gradient at the nucleus, with the atoms at rest and no spin. η is that tensor's asymmetry, from 0 to 1, and near 1 the sign of C_Q means little. Q is 2.85783 for ²H, −25.58 for ¹⁷O, 772 for ¹¹⁵In, 107 for ⁷¹Ga and 122 for ⁶⁷Zn, in mb (Pyykkö, Mol. Phys. 116, 1328, 2018), the last good to 8%. The cores are frozen, so their polarisation is left out. The atoms described are any H, any hydroxyl's O, the nearest metal to any H on metal and, where electrons are trapped, the nearby metal or pair of metals whose spheres gain most s electrons in r²SCAN. Beside an H, those must also match the metals that hold the electrons in our DFT code. If that leaves no O or no metal, the most changed one is added, which is that within 4 Å whose 1s level the defect moves most, up or down. In, Ga and Zn count as bonded to O within 2.65, 2.35 and 2.5 Å, and to H within 2.45, 2.2 and 2.25, and H to O within 1.3.", "film's_making": "The film is modelled by 8 cubic, periodic and stoichiometric cells of 162 atoms, with no surface and no hydrogen of their own. A learned potential cooled each from a melt, at 30 K/ps from 1,900 to 700 K, at no pressure. Most compositions were cooled more slowly, but those like this one then tend to crystallise. r²SCAN relaxed the cells to zero pressure, though a cube keeps a shear stress of about 1 GPa, and aged them: it put a vacancy (neutral, and +2) or a proton at each O, or a hydride beside each metal atom, relaxed, undid that and relaxed again, and kept any form that was over 0.04 eV lower with no O–O or metal–metal bond. A wider search can still find lower ones. A sputtered or ALD film isn't made so, and its structure may differ.", "known_errors": "Against PySCF's r²SCAN with all electrons in 11 small molecules, the gradients at In, Ga and Zn were on average 10 to 12% too small with the usual potentials, and 2 to 4% with semicore ones, which free the next s and p shells. With either they were about 4% too small at O, and 3% too large at H. In four cells of amorphous InGaZnO₄, semicore potentials raised In's by 10%, Ga's by 9% and Zn's by 4%. No value here is corrected for that. In five defects' cells with the usual potentials, a cutoff of 600 eV or four k-points moved an element's in r²SCAN by under 1% on average. No larger cell was tried, and no second code has repeated a film.", "lab_check": "Against seven measured couplings of Zn, Ga and O in crystalline oxides and hydroxides, r²SCAN's median miss was 20%, which misses our bar of 15%, LAK's 20% and HSE06's 18%. r²SCAN's were 20 to 26% too small at three Ga, 43% at the one Zn, and up to 17% too large at three O. With semicore potentials, which we tried afterwards, its median miss was 18%. We found none at In or H, or in a film.", "series": "Quadrupole couplings: added H atoms in amorphous In–Ga–Zn oxide (In:Ga:Zn = 1:1:2)", "cell": {"name": "cell 1, site 81", "atoms_with_no_defect": "In18 Ga18 Zn36 O90", "side_Å": 12.81, "film's_density_g/cm³": 5.67}, "charge": "−1", "hydrogen_is": "H on metal", "atoms_within_4_Å_of_the_defect_or_described_below,_by_their_numbers_in_this_cell,_xyz_in_Å": "H 162: 0.00 0.00 0.00; Zn 61: 1.20 1.17 -0.01; Ga 23: 0.41 -1.13 1.21; O 103: 0.83 0.44 2.28; O 138: -2.12 1.25 -0.49; O 81: 1.44 -2.05 -0.23; O 117: 1.52 0.67 -1.90; O 133: -1.25 -1.81 1.45; Zn 54: -2.21 -0.06 -1.89; O 157: 0.44 2.87 0.62; Zn 53: -0.07 -2.79 -1.23; In 11: -0.39 2.16 2.43; O 98: -2.05 0.87 2.52; O 130: -1.57 -1.98 -2.24; Ga 34: -3.14 0.96 0.98; Ga 29: 0.54 1.62 -3.08; O 126: 3.18 1.55 0.24; O 93: 1.56 -2.23 2.34; O 89: -0.96 0.61 -3.41; In 0: -1.46 3.29 -0.36; Zn 62: 2.58 -1.93 -1.89; O 116: -0.17 3.12 -2.25; Zn 37: 3.38 0.99 -1.84; Zn 39: -2.68 -1.24 2.67", "about_this_form": ["This form came from a search for H on metal, which usually isn't the lowest at this charge: in r²SCAN a hydroxyl beside a metal–metal bond is often lower.", "The film doesn't go back once this defect is undone, so its changes include a lasting rearrangement."], "nuclei": [{"nucleus": "²H of atom 162", "is": "an H on metal", "neighbours_(and_how_many_O_each_metal_has)": "Zn at 1.68 Å (4 O), Ga at 1.70 Å (4 O); nearest O at 2.47 and 2.51 Å", "C_Q_MHz": {"r²SCAN": 0.047, "LAK": 0.049, "HSE06": 0.049}, "η": {"r²SCAN": 0.86, "LAK": 0.85, "HSE06": 0.87}}, {"nucleus": "¹⁷O of atom 103", "is": "the most changed O within 4 Å", "neighbours_(and_how_many_O_each_metal_has)": "Ga at 1.95 Å (4 O), In at 2.08 Å (6 O), In at 2.12 Å (5 O), Zn at 2.43 Å (4 O)", "from_the_defect_Å": 2.47, "in_the_perfect_film": "Ga at 1.90 Å (4 O), Zn at 2.02 Å (4 O), In at 2.23 Å (6 O), In at 2.25 Å (5 O)", "moved_from_there_Å": 0.28, "in_the_perfect_film_in_r²SCAN": {"C_Q_MHz": 4.07, "η": 0.17}, "C_Q_MHz": {"r²SCAN": 3.28, "LAK": 3.02, "HSE06": 3.47}, "η": {"r²SCAN": 0.49, "LAK": 0.52, "HSE06": 0.51}}, {"nucleus": "⁶⁷Zn of atom 61", "is": "the nearest metal to an H on metal", "neighbours": "O at 1.96, 1.98, 2.03 and 2.43 Å; H at 1.68 Å; nearest metal Ga at 2.72 Å", "from_the_defect_Å": 1.68, "in_the_perfect_film": "O at 1.89, 1.96, 1.97 and 2.02 Å; nearest metal Zn at 2.97 Å", "moved_from_there_Å": 0.41, "in_the_perfect_film_in_r²SCAN": {"C_Q_MHz": -15.3, "η": 0.78}, "C_Q_MHz": {"r²SCAN": 24.1, "LAK": 24.7, "HSE06": 24.6}, "η": {"r²SCAN": 0.27, "LAK": 0.27, "HSE06": 0.26}}], "other_atoms_within_4_Å": {"columns": "the atom (and its neighbours), its distance from the defect in Å, C_Q in MHz in the perfect film in r²SCAN, the same here in r²SCAN, LAK and HSE06, and η here in r²SCAN", "rows": ["Ga 23 (4 O and 1 H, was 4 O) 1.70 -22.8 11.8 12.0 12.2 0.07", "O 138 (InGaZn) 2.51 5.43 6.04 5.66 6.24 0.20", "O 81 (Ga2Zn2) 2.51 3.37 2.75 2.56 2.91 0.64", "O 117 (GaZn2) 2.52 -2.43 -2.26 -2.10 -2.45 0.69", "O 133 (InGaZn) 2.63 -3.82 4.63 4.31 4.84 0.61", "Zn 54 (4 O) 2.91 20.2 21.1 21.4 21.8 0.94", "O 157 (In2Zn2) 2.97 -1.23 -1.58 -1.51 -1.51 0.14", "Zn 53 (4 O) 3.05 31.5 33.0 33.6 33.3 0.07", "In 11 (5 O) 3.28 -177 -95 -94 -99 0.85", "O 98 (InGaZn2) 3.36 4.41 4.35 4.13 4.49 0.64", "O 130 (InZn3) 3.37 -2.26 -2.09 -2.05 2.08 0.96", "Ga 34 (4 O) 3.43 14.0 13.5 13.4 14.0 0.68", "Ga 29 (4 O) 3.52 -10.3 7.7 7.6 8.1 0.37", "O 126 (InGaZn2, was InGaZn) 3.55 -2.54 2.56 2.42 2.67 0.86", "O 93 (InGa2) 3.59 -4.00 3.89 3.68 4.04 0.95", "O 89 (InGaZn2) 3.59 -2.18 -1.55 -1.42 -1.63 0.69", "In 0 (6 O) 3.62 183 -179 -178 -188 0.81", "Zn 62 (4 O) 3.74 -17.9 -15.4 -15.7 -16.1 0.81", "O 116 (In2GaZn) 3.85 2.79 2.97 2.83 3.08 0.53", "Zn 37 (4 O) 3.98 31.3 33.6 34.1 34.2 0.18", "Zn 39 (5 O) 3.98 -18.2 17.2 17.7 17.4 0.79"]}, "run_times": ["r²SCAN ground state, with core levels and field gradients, in VASP, 2 runs (162 to 163 atoms): 564 to 581 s each on 16 vCPUs (AMD EPYC, Intel Xeon).", "LAK ground state, with core levels and field gradients, in VASP (163 atoms): 787 s on 16 vCPUs (Intel Xeon).", "HSE06 ground state, with core levels and field gradients, in VASP (163 atoms): 2,184 s on 16 vCPUs (AMD EPYC)."]}